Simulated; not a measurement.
{"formula": "La12Co6Si", "space_group": "Im-3", "property": "Bader charges", "method": {"name": "r²SCAN, with Bader's analysis of the density", "program": "our DFT code", "known_error": "In our tests on over 100 crystals, our DFT code's and VASP's mean charges of an element differed by 0.01 e in the median, and by about 0.3 e at most, in perchlorates, where our DFT code's match a calculation with all the electrons."}, "notes": ["A Bader charge is not an oxidation state: in a salt it's usually smaller, and in an alloy it also counts how the atoms share the space.", "Our own script averages the atoms' charges, and gives any maximum of the density on a bond between two like atoms of a non-metal or metalloid to those atoms.", "Electrons between the atoms, as in an electride, count as an atom's unless the density has a maximum there.", "The remaining notes are on the crystal's structure and ground state.", "r²SCAN puts the magnetic metals Cr, Fe and Co too low in energy beside many of their compounds, so one that has been made can seem unstable, most of all where that element is among its competing phases.", "r²SCAN can give a metal moments that are too large, or that the real one lacks, and can choose the wrong order."], "caution": "The crystal's structure or ground state is in some doubt; see the notes after the results.", "structure": {"cell": {"a": 10.118}, "sites": [["La", "24g", 0, 0.1895, 0.3068], ["Co", "12e", 0.112, 0, 0.5], ["Si", "2a", 0, 0, 0]], "relaxed_in": "r²SCAN", "starting_structure": "a calculated one from the Alexandria database"}, "values": {"mean_charges_e": {"La": 0.87, "Co": -1.33, "Si": -1.95}, "mean_basin_volumes_Å3": {"La": 27.9, "Co": 22.3, "Si": 42.8}, "electrons_outside_the_atoms_per_formula_unit": 0.58}, "ground_state": {"method": "r²SCAN", "program": "our DFT code", "energy_above_hull_meV_per_atom": 98, "magnetic_order": "ferrimagnetic", "kind_of_order_is_decided_in_this_method": false}, "notes_on_the_results": {"notes": ["The density has maxima away from the nuclei, whose 0.58 electrons per formula unit belong to no atom.", "The remaining notes are on the crystal's structure and ground state.", "The magnetic order is undecided, since the lowest states are too close to rank with confidence.", "A non-collinear magnetic order, of which none was calculated, is likely to be lower.", "In its magnetic order, a distortion strains the crystal by up to 0.3% and shifts atoms by up to 0.02 Å, which is averaged out in the structure that is given."]}, "run_times": {"this_property": ["Our DFT code, r²SCAN single point with Bader charges (19 atoms, 6×6×6 k-mesh, spin-polarised): 4.3 min on 16 vCPUs (Intel Xeon)."]}}